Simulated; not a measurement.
{"formula": "CoPtIrO6", "space_group": "P-31c", "property": "relaxed structure and formation energy", "method": {"name": "r²SCAN+U (U = 2.3 eV on Co)", "program": "our DFT code", "known_error": "On oxides and halides with a U in our tests, it missed measured formation enthalpies by 0.03 eV per atom and volumes by 1% on average. Its competing phases and elements may have used any of our builds. Put on one zero, their energies agreed within 0.13 meV per atom in nine of ten, but about one magnetic run in fifty ended in another state."}, "notes": ["A learned potential took the relaxation's first steps, and DFT finished it. No distortion of lower symmetry was looked for, except any that an order of spins or orbitals brings, so the crystal may be unstable against one.", "The values with spin–orbit coupling rest on a further run, with no atom moved and the spins started along c. All the others leave it out. In our tests on six compounds, our DFT code and VASP differed by 0.01 eV per atom on average in the coupling's effect on the formation energy.", "The hull is built from a list of measured and predicted phases of these elements, in the same method. Most of those were relaxed by a learned potential and then loosely by DFT, which in a few left the potential's cell as it was.", "The energies of the metals with a U, and of O₂, F₂ and Cl₂, each have a shift that is fitted to measured formation enthalpies.", "The formation energy is relative to Co's fitted energy, fcc Pt, fcc Ir and O₂'s fitted energy.", "Our list of phases has no other structure of this formula, so none was compared.", "The magnetic orders were compared without spin–orbit coupling, which is strong on Ir, and can change which is lowest.", "r²SCAN+U can choose the wrong magnetic order, or give one to a crystal that really has none."], "caution": "Some of these results are doubtful; see the notes after them.", "structure": {"cell": {"a": 5.111, "c": 8.663}, "sites": [["Co", "2b", 0, 0, 0], ["Pt", "2c", "1/3", "2/3", 0.25], ["Ir", "2d", "2/3", "1/3", 0.25], ["O", "12i", 0.008, 0.3535, 0.6286]], "relaxed_in": "r²SCAN+U (U = 2.3 eV on Co)", "before_relaxation": {"source": "a calculated one from the Alexandria database", "space_group": "P-31c", "cell": {"a": 5.162, "c": 8.755}, "sites": [["Co", "2b", 0, 0, 0], ["Pt", "2c", "1/3", "2/3", 0.25], ["Ir", "2d", "2/3", "1/3", 0.25], ["O", "12i", 0.0076, 0.3525, 0.6277]]}}, "values": {"formation_energy_eV_per_atom": -0.849, "energy_above_hull_meV_per_atom": 97, "band_gap_eV": 0.0, "states_at_fermi_level_per_eV_per_atom": 0.15, "unenhanced_sommerfeld_coefficient_mJ_per_K2_per_mol_of_atoms": 0.36, "density_g_per_cm3": 9.19, "volume_Å3_per_atom": 10.89, "magnetic_order": "ferrimagnetic", "kind_of_order_is_decided_in_this_method": true, "net_moment_μB_per_formula_unit": 0.0, "formation_energy_with_spin_orbit_eV_per_atom": -0.873, "band_gap_with_spin_orbit_eV": 0.0, "states_at_fermi_level_with_spin_orbit_per_eV_per_atom": 0.21, "dimensions_of_bonding": 3, "is_polar": false, "nearest_neighbours_Å": {"Ir–O": 1.94, "Pt–O": 2.0, "Co–O": 2.11}, "neighbours": {"Co": "6 O at 2.11 Å [CoO₆ octahedron, angles 85 to 95°]", "Pt": "6 O at 2.00 Å [PtO₆ octahedron, angles 82 to 95°]", "Ir": "6 O at 1.94 Å [IrO₆ octahedron, angles 84 to 93°]", "O": "1 Ir at 1.94 Å, 1 Pt at 2.00 Å and 1 Co at 2.11 Å"}, "shortest_distances_of_other_pairs_Å": {"Pt–Ir": 2.95, "Co–Pt": 3.66, "Co–Ir": 3.66}, "lowest_mixture_of_other_formulas": [{"formula": "CoIrO4", "space_group": "I4_1md", "share_of_atoms": 0.667, "formation_energy_eV_per_atom": -1.057, "structure_is_from": "Alexandria"}, {"formula": "PtO2", "space_group": "Pnnm", "share_of_atoms": 0.333, "formation_energy_eV_per_atom": -0.724, "structure_is_from": "the Materials Project"}], "energy_above_that_mixture_meV_per_atom": 97}, "notes_on_the_results": {"notes": ["The states at the Fermi level are averaged over about 0.1 eV. Its bands overlap so little that this average may be what gives it most of them, so they and the Sommerfeld coefficient are only rough.", "Through its 6 O, Co shares corners with 6 Pt and 6 Ir. Through its 6 O, Pt shares edges with 3 Ir, and corners with 6 Co. Through its 6 O, Ir shares edges with 3 Pt, and corners with 6 Co.", "The Co and Ir ions lie on a symmetry axis and, by a rough count from the net moment, may have their d level partly filled, and no run started from a Jahn–Teller distortion that alternates from ion to ion. So r²SCAN+U could have missed a gap that needs such a distortion, or an order of the orbitals or charges.", "Occupations of the d shells' natural orbitals, out of 1 for each spin, with U = 2.3 eV on Co: Co, majority 0.99 × 3, 0.97 × 2 and minority 0.99 × 2, 0.12 × 2, 0.05.", "The electrons with a U may settle in several states, and this is the lowest that a search found in this cell.", "It has no gap, as the valence and conduction bands overlap, by at least 0.19 eV.", "With spin–orbit coupling it has no gap, as the valence and conduction bands, of both spins together, touch. Without it there is none, as they overlap by at least 0.19 eV.", "The crystal comes out as a metal with its U, which suits insulators: a U favours moments, and an order of charges or orbitals that would open a gap can be missed."]}, "run_times": {"relaxation_and_ground_state": ["The learned potential PET-OMat, first guess at the structure, which DFT may not use (18 atoms): 10 s on 4 vCPUs (AMD EPYC).", "Our DFT code, r²SCAN+U single point, 6 runs (18 atoms): from 10 s (48 k-points, spin-polarised, light settings) to 17 s (48 k-points, spin-polarised) on 4 vCPUs (AMD EPYC), summing to 79 s.", "Our DFT code, r²SCAN+U single point, 27 runs (spin-polarised): from 7 s (18 atoms, 196 k-points, light settings) to 92 s (36 atoms, 300 k-points) on 16 vCPUs (AMD EPYC), summing to 8.9 min.", "Our DFT code, r²SCAN+U search for the lowest filling of the orbitals, 2 runs (18 atoms, 18 k-points, spin-polarised, light settings): 13 to 85 s each on 4 vCPUs (AMD EPYC).", "Our DFT code, r²SCAN+U relaxation, 3 runs (spin-polarised, 6 steps): from 24 s (18 atoms, 320 k-points) to 42 s (36 atoms, 54 k-points) on 16 vCPUs (AMD EPYC), summing to 91 s.", "Our DFT code, r²SCAN+U single point with band energies, 6 runs (18 atoms, 600 k-points, spin-polarised): from 18 s (bands at 12 k-points) to 56 s (bands at 476 k-points) on 16 vCPUs (AMD EPYC), summing to 3.0 min.", "Our DFT code, r²SCAN+U single point with density of states (18 atoms, 144 k-points, 1,152-point k-mesh for the density of states, spin-polarised): 16 s on 16 vCPUs (AMD EPYC).", "Our DFT code, r²SCAN+U+SOC single point with density of states (18 atoms, 144 k-points, 1,152-point k-mesh for the density of states): 3.5 min on 16 vCPUs (AMD EPYC).", "Our DFT code, r²SCAN+U+SOC single point with band energies (18 atoms, 144 k-points, bands at 16 k-points): 27 s on 16 vCPUs (AMD EPYC).", "Together these used 4.9 vCPU-hours."]}}